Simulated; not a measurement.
{"formula": "Cs3Pb2I5Br2", "space_group": "I4/mmm", "property": "electric field gradients and quadrupole couplings", "method": {"name": "r²SCAN+rVV10", "program": "dft", "known_error": "In our tests on 74 crystals, 83 quadrupole couplings of various elements lay typically 10% from the measured ones, and within 25% four times in five, though small ones can be far off."}, "notes": ["The gradients are for atoms at rest. Vzz is the tensor's principal value of largest size. A coupling is the size of eQVzz/h, for the isotope's tabulated quadrupole moment Q (Stone, IAEA, INDC(NDS)-0833, 2021). A site's number counts its element's sites in the structure's order.", "Spin–orbit coupling is left out, which can move the gradients at and beside Pb and I. In our tests it moved some heavy elements' by next to nothing, and Bi's in Bi₂Se₃ by over half.", "We haven't compared a gradient at Pb with measurement, so the known error doesn't cover it.", "The remaining notes are on the crystal's structure and ground state.", "Without spin–orbit coupling, the gap in r²SCAN+rVV10 of a halide of Tl or Pb is typically about 10% too narrow.", "With spin–orbit coupling a gap in r²SCAN+rVV10 is usually too narrow, so it needn't be nearer the real one than the gap without."], "structure": {"cell": {"a": 6.262, "c": 30.212}, "sites": [["Cs", "2a", 0, 0, 0], ["Cs", "4e", 0, 0, 0.1811], ["Pb", "4e", 0, 0, 0.393], ["I", "2b", 0, 0, 0.5], ["I", "8g", 0, 0.5, 0.0988], ["Br", "4e", 0, 0, 0.2969]], "relaxed_in": "r²SCAN+rVV10", "starting_structure": "a calculated one from the Alexandria database"}, "values": {"sites": {"Cs1": {"Vzz_1e21_V_per_m2": 1.3, "asymmetry": 0.0, "isotope": "133Cs", "quadrupole_coupling_size_MHz": 0.108, "highest_NQR_line_MHz": 0.023}, "Cs2": {"Vzz_1e21_V_per_m2": -4.16, "asymmetry": 0.0, "isotope": "133Cs", "quadrupole_coupling_size_MHz": 0.345, "highest_NQR_line_MHz": 0.074}, "Pb": {"Vzz_1e21_V_per_m2": -4.0, "asymmetry": 0.0}, "I1": {"Vzz_1e21_V_per_m2": 26.0, "asymmetry": 0.0, "isotope": "127I", "quadrupole_coupling_size_MHz": 433, "highest_NQR_line_MHz": 130}, "I2": {"Vzz_1e21_V_per_m2": 29.5, "asymmetry": 0.14, "isotope": "127I", "quadrupole_coupling_size_MHz": 491, "highest_NQR_line_MHz": 147}, "Br": {"Vzz_1e21_V_per_m2": 13.6, "asymmetry": 0.0, "Vzz_axis": "along c (towards a neighbouring Pb)", "isotope": "79Br", "quadrupole_coupling_size_MHz": 102, "highest_NQR_line_MHz": 50.8}}}, "ground_state": {"method": "r²SCAN+rVV10", "program": "dft", "energy_above_hull_meV_per_atom": 66, "magnetic_order": "none"}, "notes_on_the_results": {"notes": ["By Löwdin's projections, Br's p orbital along the axis of Vzz holds 1.70 electrons, and the two across it 1.90 each on average. These counts move charge from anions to cations, so they compare only between sites with like neighbours, and to about 0.03 electron. In our tests an imbalance of under 0.2 electron followed the gradient poorly."]}, "run_times": {"this_property": ["r²SCAN+rVV10 single point with electric field gradients (12 atoms, 72 k-points): 35 s on 4 vCPUs (Intel Xeon).", "r²SCAN+rVV10 single point (12 atoms, 72 k-points): 38 s on 4 vCPUs (Intel Xeon).", "Together these used 4.9 vCPU-minutes."]}}